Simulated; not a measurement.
{"formula": "Cu2NiS4", "space_group": "Imma", "property": "band gap", "method": {"name": "HSE06, without phonons or spin–orbit coupling", "program": "dft", "known_error": "In our tests HSE06 closed several narrow gaps, of up to 0.3 eV, and an optical one of 0.75 eV. A zero can also be false where the real crystal has a lower symmetry."}, "notes": ["The calculation keeps the crystal's symmetry, so it could miss a gap that needs orbitals or charges to order, or atoms to pair."], "structure": {"cell": {"a": 6.685, "b": 6.74, "c": 9.928}, "sites": [["Cu", "4c", 0.25, 0.25, 0.25], ["Cu", "4e", 0, 0.25, 0.6369], ["Ni", "4a", 0, 0, 0], ["S", "8h", 0, 0.0161, 0.2294], ["S", "8i", 0.2299, 0.25, 0.0008]], "relaxed_in": "r²SCAN", "starting_structure": "a calculated one from the Alexandria database"}, "values": {"band_gap_eV": 0.0}, "ground_state": {"method": "r²SCAN", "program": "dft", "energy_above_hull_meV_per_atom": 89, "band_gap_eV": 0.0, "magnetic_order": "none"}, "run_times": {"this_property": ["HSE06 single point with band energies (14 atoms, 4×4×4 k-mesh, bands at 5 k-points): 41 s on 16 vCPUs (Intel Xeon).", "HSE06 single point (14 atoms, 4×4×4 k-mesh): 24 s on 16 vCPUs (Intel Xeon).", "Together these used 17 vCPU-minutes."]}}